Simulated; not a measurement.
{"formula": "Sr4Ti3NbO12", "space_group": "Im-3m", "property": "Bader charges", "method": {"name": "r²SCAN+U (U = 1.4 eV on Ti), with Bader's analysis of the density", "program": "our DFT code", "known_error": "In our tests on over 100 crystals, our DFT code's and VASP's mean charges of an element differed by 0.01 e in the median, and by about 0.3 e at most, in perchlorates, where our DFT code's match a calculation with all the electrons."}, "notes": ["A Bader charge is not an oxidation state: in a salt it's usually smaller, and in an alloy it also counts how the atoms share the space.", "Our own script averages the atoms' charges, and gives any maximum of the density on a bond between two like atoms of a non-metal or metalloid to those atoms.", "Electrons between the atoms, as in an electride, count as an atom's unless the density has a maximum there."], "caution": "The crystal's structure or ground state is in some doubt; see the notes after the results.", "values": {"mean_charges_e": {"Sr": 1.63, "Ti": 2.32, "Nb": 2.74, "O": -1.35}, "mean_basin_volumes_Å3": {"Sr": 15.8, "Ti": 6.8, "Nb": 8.8, "O": 12.8}}, "structure": {"cell": {"a": 7.89}, "sites": [["Sr", "8c", 0.25, 0.25, 0.25], ["Ti", "6b", 0, 0.5, 0.5], ["Nb", "2a", 0, 0, 0], ["O", "12d", 0.25, 0, 0.5], ["O", "12e", 0.2507, 0, 0]], "relaxed_in": "r²SCAN+U (U = 1.4 eV on Ti)", "starting_structure": "a calculated one from the Alexandria database"}, "ground_state": {"method": "r²SCAN+U", "program": "our DFT code", "energy_above_hull_meV_per_atom": 4, "magnetic_order": "none", "kind_of_order_is_decided_in_this_method": false}, "notes_on_the_results": {"notes": ["The remaining notes are on the crystal's structure and ground state.", "The magnetic order is undecided, since the lowest states are too close to rank with confidence.", "The ground state's Fermi level lies about 0.4 eV above a gap of about 2.6 eV, with 1 electron between them for every 20 atoms. A functional without exact exchange, or a high symmetry, can spread out a carrier that the real crystal traps.", "The crystal comes out as a metal with its U, which suits insulators: a U favours moments, and an order of charges or orbitals that would open a gap can be missed."]}, "run_times": {"this_property": ["Our DFT code, r²SCAN+U single point with Bader charges (20 atoms, 8×8×8 k-mesh): 39 s on 4 vCPUs (AMD EPYC)."]}}